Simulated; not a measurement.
{"formula": "ZrS2", "space_group": "I4/m", "property": "orbital make-up of the electronic states", "method": {"name": "r²SCAN+rVV10, with Löwdin's projections of the states", "program": "our DFT code", "known_error": "In our tests on 61 crystals, our DFT code and VASP agreed within 0.05 eV on a centre and 1 point on a share nine times in ten, but another choice of orbitals often changes a share by 10 to 60% of itself, and typically moves a centre by 0.1 eV, or by 0.3 for an early metal's d and 0.7 for a metal's p."}, "notes": ["Our DFT code projects the states on free atoms' orbitals, made orthogonal by Löwdin's method, and our own script averages over energy, so counts and shares are approximate.", "A shell's centre is the mean energy of the middle 80% of its filled states, over all its element's atoms, and its marks are the means around their 10% and 90% points. Its count includes its share of the bonds, so a formally empty shell has one too.", "Energies are from the valence-band top, and states are counted down to −17 eV. A shell may have gaps between its marks, so its centre is a mean and needn't be a level. Weight in a distant band can pull a mark far out, and the centre too.", "The shares of the highest filled and the lowest empty state are means over any states that are degenerate with them. Those within 0.3 eV can differ, since a flatter band nearby can outweigh that state.", "The rest of the states lies in shells that aren't named, such as most elements' outer s, or in no orbital, as between the atoms. Most metals' empty p shells aren't projected on, so their neighbours' counts and shares take in part of that weight.", "The remaining notes are on the crystal's structure and ground state.", "The gap in r²SCAN+rVV10 is typically 20 to 30% too narrow, by our tests."], "caution": "The crystal's structure or ground state is in some doubt; see the notes after the results.", "values": {"filled_shells": {"Zr 4d": {"electrons_per_atom": 2.6, "centre_eV": null, "lower_mark_eV": null, "upper_mark_eV": -1.2}, "S 3p": {"electrons_per_atom": 4.6, "centre_eV": -2.18, "lower_mark_eV": -3.8, "upper_mark_eV": -0.7}}, "shares_within_0.3_eV_of_the_valence_band_top_percent": {"S 3p": 91, "Zr 4d": 7, "the rest": 2}, "shares_within_0.3_eV_of_the_conduction_band_bottom_percent": {"Zr 4d": 77, "S 3p": 17, "the rest": 6}, "shares_of_the_highest_filled_state_percent": {"S 3p": 95, "Zr 4d": 3, "the rest": 1}, "shares_of_the_lowest_empty_state_percent": {"Zr 4d": 74, "S 3p": 17, "the rest": 9}}, "structure": {"cell": {"a": 13.18, "c": 3.705}, "sites": [["Zr", "8h", 0.1604, 0.3313, 0], ["S", "8h", 0.038, 0.6672, 0], ["S", "8h", 0.3027, 0.6488, 0]], "relaxed_in": "r²SCAN+rVV10", "starting_structure": "a calculated one from the Open Quantum Materials Database"}, "ground_state": {"method": "r²SCAN+rVV10", "program": "our DFT code", "energy_above_hull_meV_per_atom": 65, "magnetic_order": "none"}, "notes_on_the_results": {"notes": ["Part of Zr 4d lies far down, among the s bands, which pull its lower mark down to −9.9 eV, and can pull its centre too, which comes out at −3.29 eV, so neither is given as a value.", "The remaining notes are on the crystal's structure and ground state.", "The crystal lies 65 meV per atom above another structure of this formula, in space group P-3m1."]}, "run_times": {"this_property": ["Our DFT code, r²SCAN+rVV10 single point with density of states (12 atoms, 7×7×7 k-mesh, 16×16×16 k-mesh for the density of states): 66 s on 16 vCPUs (AMD EPYC)."]}}